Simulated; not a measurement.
{"formula": "TiWIr6", "space_group": "P4/mmm", "property": "Mössbauer parameters", "of": {"nucleus": "193Ir"}, "method": {"name": "r²SCAN", "program": "dft", "known_error": "These runs use's own PAW data, which differ from the ground state's."}, "notes": ["Spin–orbit coupling is left out, which can move the gradients at and beside W and Ir. In our tests it moved some heavy elements' by next to nothing, and Bi's in Bi₂Se₃ by over half."], "caution": "Some of these results are doubtful; see the notes after them.", "values": {"sites": {"Ir1": {"isomer_shift_mm_per_s": 0.54, "quadrupole_splitting_mm_per_s": 0.49, "Vzz_1e21_V_per_m2": 3.03, "asymmetry": 0.56, "Vzz_axis": "at right angles to c (towards a neighbouring Ti)"}, "Ir2": {"isomer_shift_mm_per_s": 0.55, "quadrupole_splitting_mm_per_s": -0.48, "Vzz_1e21_V_per_m2": -3.09, "asymmetry": 0.16, "Vzz_axis": "at right angles to c"}}, "mean_isomer_shift_mm_per_s": 0.55}, "structure": {"cell": {"a": 5.457, "c": 3.862}, "sites": [["Ti", "1a", 0, 0, 0], ["W", "1c", 0.5, 0.5, 0], ["Ir", "2f", 0, 0.5, 0], ["Ir", "4k", 0.2519, 0.2519, 0.5]], "relaxed_in": "r²SCAN", "starting_structure": "a calculated one from the Alexandria database"}, "ground_state": {"method": "r²SCAN", "program": "dft", "energy_above_hull_meV_per_atom": 0, "magnetic_order": "none"}, "notes_on_the_results": {"notes": ["The parameters are for atoms at rest. Velocities are for the γ ray of 73 keV. The splitting has the sign of eQVzz, for the ground level's tabulated quadrupole moment Q of +751 mb (Stone, IAEA, INDC(NDS)-0833, 2021). A site's number counts its element's sites in the structure's order.", "At Ir1, a coarser mesh of k-points changes the quadrupole splitting by 0.05 mm/s.", "By Löwdin's projections in the DFT code, Ir1's d orbitals hold 7.90 electrons, and dxy + dx²−y² − (dxz + dyz)/2 − dz² is −0.08, with z along the axis of Vzz; Ir2's d orbitals hold 7.89 electrons, and dxy + dx²−y² − (dxz + dyz)/2 − dz² is +0.02, with z along the axis of Vzz. These counts move charge from anions to cations, so they compare only between sites with like neighbours, and to about 0.03 electron. A positive imbalance makes Vzz more positive, but uneven p orbitals, which aren't counted, often outweigh it.", "The isomer shift is against Ir metal, from the density at the nucleus by a straight line that is fitted to the measured shifts of 7 sites. So few sites make the known error itself unsure, and five of them are complex ions, which we calculated in salts of our own choice."]}, "run_times": {"this_property": ["r²SCAN single point with electric field gradients (8 atoms, 3,388 k-points): 2.0 min on 4 vCPUs (Intel Xeon).", "r²SCAN single point with electric field gradients on a coarser k-mesh as a check (8 atoms, 1,620 k-points): 74 s on 4 vCPUs (Intel Xeon).", "r²SCAN single point (8 atoms, 784 k-points): 25 s on 4 vCPUs (AMD EPYC).", "Together these used 14 vCPU-minutes."]}}